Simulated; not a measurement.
{"formula": "Rb2Li2SiO4", "space_group": "P-1", "property": "point defect", "of": {"defect": "interstitial O"}, "method": {"name": "HSE06 supercell at one k-point, with the atoms held where r²SCAN left them after a search in PBEsol, and corrected for its size", "program": "VASP 6.6.1, with our DFT code for the band gap and the permittivities, and pydefect 0.10.1 for the correction"}, "notes": ["Charges from +2 to −2 were calculated, in a supercell of 72 atoms whose images lie 10.3 Å apart. There, at one mean-value k-point, away from Γ, VASP relaxed 16 defect structures with PBEsol, and then, with r²SCAN, the best at each charge that the defect held. A relaxation stops, often at its first step in the second functional, once it is predicted to gain under 4 meV more in the first or 8 meV in the second, and that gain is counted. One that runs out of steps may have up to 50 meV left. The size correction (after Kumagai and Oba) uses a static permittivity of 7.0 to 9.9 by axis.", "Each charge's spin was chosen at a k-point that splits degenerate levels, and in PBEsol unless another came close there, so a higher one may be the true one. Only its likeliest places were calculated, so a lower one may have been missed. Only the nearest neighbours are listed, so longer bonds may be left out.", "The remaining notes are on the crystal's structure and ground state.", "The gap in r²SCAN is typically 20 to 30% too narrow, by our tests."], "caution": "Some of these results are doubtful; see the notes after them.", "structure": {"cell": {"a": 5.458, "b": 5.634, "c": 8.672, "alpha": 83.65, "beta": 74.92, "gamma": 85.94}, "sites": [["Rb", "2i", 0.025, 0.1521, 0.2651], ["Rb", "2i", 0.2911, 0.7256, 0.0205], ["Li", "2i", 0.1971, 0.593, 0.4197], ["Li", "2i", 0.4287, 0.1857, 0.4387], ["Si", "2i", 0.3535, 0.3137, 0.72], ["O", "2i", 0.1398, 0.3581, 0.6128], ["O", "2i", 0.2298, 0.2057, 0.9023], ["O", "2i", 0.4196, 0.8663, 0.3807], ["O", "2i", 0.4994, 0.5598, 0.7191]], "relaxed_in": "r²SCAN", "starting_structure": "a calculated one from the Materials Project"}, "values": {"host_band_gap_eV": 5.73, "stable_charges": [1, 0, -2], "further_charges_may_be_stable": true, "transition_levels": [{"charges": "+1/0", "above_valence_band_eV": 0.46, "below_conduction_band_eV": 5.26}, {"charges": "0/-2", "above_valence_band_eV": 3.65, "below_conduction_band_eV": 2.08}]}, "ground_state": {"method": "r²SCAN", "program": "our DFT code", "energy_above_hull_meV_per_atom": 0, "magnetic_order": "none"}, "notes_on_the_results": {"notes": ["VASP then ran HSE06 on four of the defect's structures and on the perfect cell, with the atoms held. Those are the states that were stable in r²SCAN or might become so, and the hybrid hasn't tested any other charge. The valence-band top is the perfect cell's highest level, moved by r²SCAN's step from its k-point to the true top, and the gap of 5.7 eV is HSE06's by our DFT code.", "As the Fermi level rises through the gap, the defect's charge goes from +1 to 0, then −2. (+1/0) lies 0.46 eV above the valence-band top and 5.26 eV below the conduction-band bottom. (0/−2) lies 3.65 eV above the valence-band top and 2.08 eV below the conduction-band bottom. It takes more than one electron at once, but there the charge −1 lies 0.03 eV higher, so near that a negative U isn't shown.", "Counting from the valence-band top, the study from r²SCAN's energies, in the same gap, has (+1/0) at 0.82 eV; (0/−1) at 3.36 eV; (−1/−2) at 3.78 eV.", "At a charge of −2, it has 1 Si at 1.68 Å and 1 Li at 2.03 Å, and one O atom has moved 1.3 Å away from it. At a charge of 0, it has 1 O at 1.49 Å and 1 Si at 1.67 Å, and one O atom has moved 0.8 Å away from it. At a charge of +1, with one unpaired electron and 90% of the atoms' spin on two O, it has 1 O at 1.41 Å, and one O atom has moved 0.8 Å away from it.", "At a charge of +1, HSE06 leaves a force of 3.3 eV/Å, net of any in the perfect cell, on an atom, so that state might gain up to some tenths of an eV by relaxing.", "In the study in r²SCAN, the last hole at a charge of +1 is bound hardly more deeply, if at all, than one that traps itself in the perfect crystal, which gains 0.89 eV with its self-interaction avoided. So it may belong or pass to the host, and that charge may not be stable. HSE06 often makes so wide a gap too narrow, by a few tenths of an eV or, in the widest, by over 2 eV, so levels may lie further from one edge or both than is given, and one just inside the true gap may be missed."], "on_the_method": {"known_error": "This sort of defect wasn't checked systematically, but donors' levels deeper than 0.1 eV were 0.3 eV from measured ones on average, and anion vacancies' 0.5 eV."}}, "run_times": {"this_property": ["Our DFT code, r²SCAN single point (18 atoms, 36 k-points): 9 s on 4 vCPUs (Intel Xeon).", "Our DFT code, HSE06 single point with band energies (18 atoms, 24 k-points, bands at 1 k-point): 49 s on 16 vCPUs (AMD EPYC).", "Our DFT code, r²SCAN single point with band energies (18 atoms, 84 k-points, bands at 4 k-points): 8 s on 16 vCPUs (Intel Xeon).", "Our DFT code, r²SCAN DFPT Γ-point phonons, permittivity and Born charges with their ground state (18 atoms, 36 k-points, further k-points of its own for the field's response): 1.7 min on 4 vCPUs (Intel Xeon 6975P-C).", "pydefect, finite-size charge corrections, 18 runs: 2 to 3 s each on 4 vCPUs, summing to 45 s.", "Its runs, timed or not, include those on the perfect crystal, and the semilocal search for the defect's structures."]}}